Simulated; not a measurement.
{"formula": "TlGeICl2", "space_group": "Cm", "property": "orbital make-up of the electronic states", "method": {"name": "r²SCAN+rVV10, with Löwdin's projections of the states", "program": "our DFT code", "known_error": "In our tests on 61 crystals, our DFT code and VASP agreed within 0.05 eV on a centre and 1 point on a share nine times in ten, but another choice of orbitals often changes a share by 10 to 60% of itself, and typically moves a centre by 0.1 eV, or by 0.3 for an early metal's d and 0.7 for a metal's p."}, "notes": ["Our DFT code projects the states on free atoms' orbitals, made orthogonal by Löwdin's method, and our own script averages over energy, so counts and shares are approximate.", "A shell's centre is the mean energy of the middle 80% of its filled states, over all its element's atoms, and its marks are the means around their 10% and 90% points. Its count includes its share of the bonds, so a formally empty shell has one too.", "Energies are from the valence-band top, and states are counted down to −17 eV. A shell may have gaps between its marks, so its centre is a mean and needn't be a level. Weight in a distant band can pull a mark far out, and the centre too.", "The shares of the highest filled and the lowest empty state are means over any states that are degenerate with them. Those within 0.3 eV can differ, since a flatter band nearby can outweigh that state.", "The rest of the states lies in shells that aren't named, such as most elements' outer s, or in no orbital, as between the atoms.", "These states are calculated without spin–orbit coupling, which would split I 5p and Tl 6p.", "The remaining notes are on the crystal's structure and ground state.", "Without spin–orbit coupling, the gap in r²SCAN+rVV10 of a halide of Tl or Pb is typically about 10% too narrow."], "caution": "The crystal's structure or ground state is in some doubt; see the notes after the results.", "structure": {"cell": {"a": 7.579, "b": 7.351, "c": 5.969, "beta": 93.04}, "sites": [["Tl", "2a", 0, 0, 0], ["Ge", "2a", 0.5057, 0, 0.6282], ["I", "2a", 0.4775, 0, 0.1494], ["Cl", "4b", 0.2164, 0.263, 0.66]], "relaxed_in": "r²SCAN+rVV10", "starting_structure": "a calculated one, made by putting other elements into a structure from the Materials Project or the Crystallography Open Database and relaxing it with the learned potential PET-OMat"}, "values": {"filled_shells": {"Tl 6s": {"electrons_per_atom": 2.0, "centre_eV": -5.42, "lower_mark_eV": -6.2, "upper_mark_eV": -2.8}, "Tl 6p": {"electrons_per_atom": 0.7, "centre_eV": null, "lower_mark_eV": null, "upper_mark_eV": -2.4}, "Ge 4s": {"electrons_per_atom": 1.9, "centre_eV": -7.1, "lower_mark_eV": -12.0, "upper_mark_eV": -1.5}, "Ge 4p": {"electrons_per_atom": 1.7, "centre_eV": null, "lower_mark_eV": null, "upper_mark_eV": -1.9}, "I 5p": {"electrons_per_atom": 5.2, "centre_eV": -2.75, "lower_mark_eV": -5.0, "upper_mark_eV": -1.9}, "Cl 3p": {"electrons_per_atom": 5.4, "centre_eV": -4.07, "lower_mark_eV": -6.5, "upper_mark_eV": -2.7}}, "shares_within_0.3_eV_of_the_valence_band_top_percent": {"Ge 4s": 32, "I 5p": 30, "Cl 3p": 21, "Ge 4p": 14, "the rest": 2}, "shares_within_0.3_eV_of_the_conduction_band_bottom_percent": {"Ge 4p": 77, "I 5p": 4, "Cl 3p": 4, "Tl 6p": 1, "Ge 4s": 1, "the rest": 13}, "shares_of_the_highest_filled_state_percent": {"Ge 4s": 34, "I 5p": 32, "Cl 3p": 22, "Ge 4p": 10, "the rest": 1}, "shares_of_the_lowest_empty_state_percent": {"Ge 4p": 81, "Cl 3p": 4, "Tl 6p": 2, "the rest": 13}}, "ground_state": {"method": "r²SCAN+rVV10", "program": "our DFT code", "energy_above_hull_meV_per_atom": 48, "magnetic_order": "none"}, "notes_on_the_results": {"notes": ["Part of Tl 6p lies far down, among the s bands, which pull its lower mark down to −15.5 eV, and can pull its centre too, which comes out at −5.35 eV, so neither is given as a value.", "Part of Ge 4p lies far down, among the s bands, which pull its lower mark down to −15.6 eV, and can pull its centre too, which comes out at −5.88 eV, so neither is given as a value.", "The remaining notes are on the crystal's structure and ground state.", "The crystal's strongest bonds, judged by their lengths, formed layers before its relaxation, and now form a three-dimensional network."]}, "run_times": {"this_property": ["Our DFT code, r²SCAN+rVV10 single point with density of states (5 atoms, 5×5×5 k-mesh, 1,210-point k-mesh for the density of states): 32 s on 16 vCPUs (Intel Xeon)."]}}